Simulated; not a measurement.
{"formula": "Na2Pb2O3", "space_group": "C2/m", "property": "spin–orbit splittings at the band edges", "method": {"name": "r²SCAN with spin–orbit coupling", "program": "dft", "known_error": "In our tests on 11 semiconductors with no atom heavier than tellurium, r²SCAN's split-off energies were typically 5% under the measured ones (in Carrier and Wei, arXiv:cond-mat/0403409), while its gaps are usually too narrow, and its spin splittings have had only one test against measurement (Sakano et al., arXiv:1205.3005)."}, "notes": ["The bands, and so the gap, were made self-consistent with spin–orbit coupling, with no atom moved.", "The crystal has an inversion, which with time reversal keeps every level twofold, so no band's spins are split.", "Coordinates of k are in the reciprocal axes of the conventional cell.", "The remaining notes are on the crystal's structure and ground state.", "The gap in r²SCAN+rVV10 is typically 20 to 30% too narrow, by our tests."], "caution": "The crystal's structure or ground state is in some doubt; see the notes after the results.", "values": {"r²SCAN_gap_without_the_coupling_eV": 1.92, "r²SCAN_gap_with_the_coupling_eV": 1.88, "valence_top_at": "near k = (1, 0.45, 0)", "conduction_bottom_at": "zone-boundary point k = (0.5, 0.5, −0.5)", "valence_spin_splitting_meV": 0, "valence_spin_splitting_coefficient_α_eV_Å": 0, "conduction_spin_splitting_meV": 0, "conduction_spin_splitting_coefficient_α_eV_Å": 0}, "structure": {"cell": {"a": 11.177, "b": 3.313, "c": 6.695, "beta": 99.2}, "sites": [["Na", "4i", 0.3652, 0, 0.1106], ["Pb", "4i", 0.1176, 0, 0.3071], ["O", "2a", 0, 0, 0], ["O", "4i", 0.2664, 0, 0.7766]], "relaxed_in": "r²SCAN+rVV10", "starting_structure": "a calculated one from the Alexandria database"}, "ground_state": {"method": "r²SCAN+rVV10", "program": "dft", "energy_above_hull_meV_per_atom": 39, "magnetic_order": "none"}, "notes_on_the_results": {"notes": ["Without the coupling, neither edge is a threefold level that lies clear of the other bands, so no split-off energy is given.", "The remaining notes are on the crystal's structure and ground state.", "The crystal lies 39 meV per atom above another structure of this formula, one from our own calculations in space group C2/c."]}, "run_times": {"this_property": ["r²SCAN single point, 2 runs (7 atoms): 7 s (80 k-points) and 15 s (384 k-points) on 4 vCPUs (Intel Xeon).", "r²SCAN single point with band energies, 3 runs (7 atoms, 80 k-points): from 8 s (bands at 30 k-points) to 24 s (bands at 156 k-points) on 4 vCPUs (Intel Xeon), summing to 43 s.", "r²SCAN+SOC single point with band energies (7 atoms, 80 k-points, with a search for the band edges over many further k-points): 11 s on 16 vCPUs (Intel Xeon).", "Together these used 7.3 vCPU-minutes."]}}